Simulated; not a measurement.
{"formula": "LiAsF6", "space_group": "R-3", "property": "spin–orbit splittings at the band edges", "method": {"name": "r²SCAN with spin–orbit coupling", "program": "dft", "known_error": "In our tests on 11 semiconductors with no atom heavier than tellurium, r²SCAN's split-off energies were typically 5% under the measured ones (in Carrier and Wei, arXiv:cond-mat/0403409), while its gaps are usually too narrow, and its spin splittings have had only one test against measurement (Sakano et al., arXiv:1205.3005)."}, "notes": ["The bands, and so the gap, were made self-consistent with spin–orbit coupling, with no atom moved.", "The crystal has an inversion, which with time reversal keeps every level twofold, so no band's spins are split.", "Coordinates of k are in the reciprocal axes of the conventional cell.", "The remaining notes are on the crystal's structure and ground state.", "The gap of a halide in r²SCAN is typically 25 to 35% too narrow, by our tests."], "structure": {"cell": {"a": 4.943, "c": 13.069}, "sites": [["Li", "3a", 0, 0, 0], ["As", "3b", 0, 0, 0.5], ["F", "18f", 0.0289, 0.4009, 0.2435]], "relaxed_in": "r²SCAN", "starting_structure": "a calculated one from the Materials Project"}, "values": {"r²SCAN_gap_without_the_coupling_eV": 6.73, "r²SCAN_gap_with_the_coupling_eV": 6.73, "valence_top_at": "near k = (0.1, 0.06, 0.17)", "conduction_bottom_at": "Γ", "valence_spin_splitting_meV": 0, "valence_spin_splitting_coefficient_α_eV_Å": 0, "conduction_spin_splitting_meV": 0, "conduction_spin_splitting_coefficient_α_eV_Å": 0}, "ground_state": {"method": "r²SCAN", "program": "dft", "energy_above_hull_meV_per_atom": 0, "magnetic_order": "none"}, "notes_on_the_results": {"notes": ["Without the coupling, neither edge is a threefold level that lies clear of the other bands, so no split-off energy is given."]}, "run_times": {"this_property": ["r²SCAN+SOC single point with band energies (8 atoms, 100 k-points, with a search for the band edges over many further k-points): 6 s on 16 vCPUs (AMD EPYC)."]}}